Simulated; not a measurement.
{"formula": "Ca2Cu4AsP3", "space_group": "P-4m2", "property": "Bader charges", "method": {"name": "r²SCAN, with Bader's analysis of the density", "program": "our DFT code", "known_error": "In our tests on over 100 crystals, our DFT code's and VASP's mean charges of an element differed by 0.01 e in the median, and by about 0.3 e at most, in perchlorates, where our DFT code's match a calculation with all the electrons."}, "notes": ["Sites are numbered by element in the order of the structure's list, and are given only where an element's atoms differ by 0.05 e or more.", "A Bader charge is not an oxidation state: in a salt it's usually smaller, and in an alloy it also counts how the atoms share the space.", "Our own script averages the atoms' charges, and gives any maximum of the density on a bond between two like atoms of a non-metal or metalloid to those atoms.", "Electrons between the atoms, as in an electride, count as an atom's unless the density has a maximum there."], "values": {"mean_charges_e": {"Ca": 1.43, "Cu": 0.1, "As": -0.42, "P": -0.96}, "charges_of_unlike_sites_e": {"Cu1": 0.17, "Cu2": 0.17, "Cu3": 0.04, "P1": -0.65, "P2": -1.11}, "mean_basin_volumes_Å3": {"Ca": 13.0, "Cu": 13.3, "As": 19.9, "P": 20.8}}, "structure": {"cell": {"a": 4.039, "c": 9.905}, "sites": [["Ca", "2g", 0, 0.5, 0.2395], ["Cu", "1a", 0, 0, 0], ["Cu", "1b", 0.5, 0.5, 0], ["Cu", "2g", 0, 0.5, 0.637], ["As", "1c", 0.5, 0.5, 0.5], ["P", "1d", 0, 0, 0.5], ["P", "2g", 0, 0.5, 0.8667]], "relaxed_in": "r²SCAN", "starting_structure": "a calculated one from the Alexandria database"}, "ground_state": {"method": "r²SCAN", "program": "our DFT code", "energy_above_hull_meV_per_atom": 37, "magnetic_order": "none"}, "run_times": {"this_property": ["Our DFT code, r²SCAN single point with Bader charges (10 atoms, 576 k-points): 47 s on 4 vCPUs (AMD EPYC)."]}}